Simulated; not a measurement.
{"formula": "Sr2YHfO6", "space_group": "P2_1/c", "property": "electric field gradients and quadrupole couplings", "method": {"name": "r²SCAN", "program": "dft", "known_error": "In our tests on 74 crystals, none a known magnet or with a U, 83 quadrupole couplings lay typically 10% from the measured ones, but small ones can be far off, and in four salts with nearly degenerate d orbitals Fe's Mössbauer splittings were mostly 1.6 to 3 times too large."}, "notes": ["The gradients are for atoms at rest. Vzz is the tensor's principal value of largest size. A coupling is the size of eQVzz/h, for the isotope's tabulated quadrupole moment Q (Stone, IAEA, INDC(NDS)-0833, 2021). A site's number counts its element's sites in the structure's order.", "Spin–orbit coupling is left out, which can move the gradients at and beside Hf. In our tests it moved some heavy elements' by next to nothing, and Bi's in Bi₂Se₃ by over half.", "The gradients are those of the magnetic state, whose order, uneven filling of the orbitals or slight distortion can give a site a gradient or an asymmetry that the structure's symmetry forbids. Where it makes a site's atoms differ, the largest is given. An NQR line leaves out the hyperfine field of that order, which would split it.", "The remaining notes are on the crystal's structure and ground state.", "r²SCAN can give a metal moments that are too large, or that the real one lacks, and can choose the wrong order."], "caution": "Some of these results are doubtful; see the notes after them.", "values": {"sites": {"Sr": {"Vzz_1e21_V_per_m2": -4.16, "asymmetry": 0.08, "isotope": "87Sr", "quadrupole_coupling_size_MHz": 30.7, "highest_NQR_line_MHz": 5.12}, "Y": {"Vzz_1e21_V_per_m2": 2.78, "asymmetry": 0.69}, "Hf": {"Vzz_1e21_V_per_m2": 4.06, "asymmetry": 0.27, "isotope": "177Hf", "quadrupole_coupling_size_MHz": 331, "highest_NQR_line_MHz": 70.3}, "O1": {"Vzz_1e21_V_per_m2": 3.78, "asymmetry": 0.26, "Vzz_axis": "at 86° to its shortest bond (to Hf)", "isotope": "17O", "quadrupole_coupling_size_MHz": 2.34, "highest_NQR_line_MHz": 0.693}, "O2": {"Vzz_1e21_V_per_m2": -1.3, "asymmetry": 0.13, "Vzz_axis": "at 12° to its shortest bond (to Hf)", "isotope": "17O", "quadrupole_coupling_size_MHz": 0.804, "highest_NQR_line_MHz": 0.24}, "O3": {"Vzz_1e21_V_per_m2": 3.1, "asymmetry": 0.63, "Vzz_axis": "at 88° to its shortest bond (to Hf)", "isotope": "17O", "quadrupole_coupling_size_MHz": 1.92, "highest_NQR_line_MHz": 0.538}}}, "structure": {"cell": {"a": 5.863, "b": 5.995, "c": 10.202, "beta": 125.06}, "sites": [["Sr", "4e", 0.2617, 0.0432, 0.7484], ["Y", "2a", 0, 0, 0], ["Hf", "2d", 0.5, 0, 0.5], ["O", "4e", 0.1678, 0.0326, 0.2603], ["O", "4e", 0.2645, 0.7009, 0.0467], ["O", "4e", 0.3539, 0.2207, 0.052]], "relaxed_in": "r²SCAN", "starting_structure": "a calculated one from the Alexandria database"}, "ground_state": {"method": "r²SCAN", "program": "dft", "energy_above_hull_meV_per_atom": 107, "magnetic_order": "ferromagnetic"}, "notes_on_the_results": {"notes": ["By Löwdin's projections, O1's p orbital along the axis of Vzz holds 1.58 electrons, and the two across it 1.68 each on average; O2's p orbital along the axis of Vzz holds 1.66 electrons, and the two across it 1.65 each on average; O3's p orbital along the axis of Vzz holds 1.59 electrons, and the two across it 1.67 each on average. These counts move charge from anions to cations, so they compare only between sites with like neighbours, and to about 0.03 electron. In our tests an imbalance of under 0.2 electron followed the gradient poorly.", "At Sr, Y and Hf, a coarser mesh of k-points may change the gradient by up to a quarter, or by 0.04 × 10²¹ V/m² where it is small.", "The remaining notes are on the crystal's structure and ground state.", "The crystal's carriers and moments are those of holes in its anions' p bands. A functional without exact exchange spreads such holes too far, and so can a hybrid on the same symmetric structure. A real crystal would probably trap them, on single anions or in bonds between two, and not be a magnetic metal."]}, "run_times": {"this_property": ["r²SCAN single point with electric field gradients, 2 runs (20 atoms, spin-polarised): 58 s (294 k-points) and 2.3 min (640 k-points) on 16 vCPUs (AMD EPYC).", "r²SCAN single point (20 atoms, 294 k-points, spin-polarised): 77 s on 16 vCPUs (AMD EPYC).", "Together these used 73 vCPU-minutes."]}}